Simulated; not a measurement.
{"formula": "Zr5TiGa3", "space_group": "P6_3/mcm", "property": "altermagnetism and spin splitting", "method": {"name": "r²SCAN", "program": "dft", "known_error": "Its classing of a given order agreed with a second analysis for all 137 antiferromagnets in our tests, so it is as sure as the calculated order and structure."}, "notes": ["The remaining notes are on the crystal's structure and ground state.", "r²SCAN can give a metal moments that are too large, or that the real one lacks, and can choose the wrong order."], "caution": "Some of these results are doubtful; see the notes after them.", "values": {"is_altermagnet": false, "largest_spin_moment_within_a_sphere_μB": 1.2, "best_other_order_less_best_altermagnet_meV_per_magnetic_atom": -2.5}, "structure": {"cell": {"a": 8.353, "c": 5.809}, "sites": [["Zr", "4d", "1/3", "2/3", 0], ["Zr", "6g", 0.3206, 0, 0.25], ["Ti", "2b", 0, 0, 0], ["Ga", "6g", 0.6584, 0, 0.25]], "relaxed_in": "r²SCAN", "starting_structure": "a calculated one from the Alexandria database"}, "ground_state": {"method": "r²SCAN", "program": "dft", "energy_above_hull_meV_per_atom": 47, "magnetic_order": "antiferromagnetic"}, "notes_on_the_results": {"notes": ["In the calculated order, spins are opposed in all of the Ti–Ti pairs at 2.90 Å. The real crystal's pattern can be another.", "It isn't an altermagnet, since a translation takes one spin's atoms to the other's, which makes the two spins' bands the same at every k-point. Of the orders that were searched, the best altermagnet lies within 4 meV per Ti of it, which is too close to rank. That compares the best order of each sort on the structure and k-points of the search's rougher runs, and so leaves out what each gains by relaxing. The two oppose about the same shares of the near pairs of spins, so a list of orders by those shares may show them as one."]}}